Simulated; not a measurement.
{"property": "core-level binding energies and their shifts (XPS)", "surface": "bare MgO(100)", "species": "SiCl4 (silicon tetrachloride), adsorbed whole. Its Si is bonded to 1 O of the surface; 4 of its Cl are each bonded to 1 Mg of the surface. Within the slab 1 Mg–O bond opened.", "structure_from": "r²SCAN+rVV10 in our DFT code relaxed it, after a search with a learned potential. It's the lowest structure found in which the adsorbate stays whole, and its reactions, which may lead lower, weren't searched for. In that functional it lies at -1.56 eV from the clean slab and the free adsorbate.", "series": ["Core levels after adsorption of the chlorosilanes on bare MgO(100), changing the number of Cl", "Core levels after adsorption of the methylchlorosilanes on bare MgO(100), changing the number of Cl", "Core levels after adsorption of the compounds SiX4 on bare MgO(100), changing the ligands", "Core levels after adsorption of the compounds MCl4 on bare MgO(100), changing the central atom M", "Core levels after adsorption of SiCl4 on bare oxides, changing the oxide"], "slab": "The slab was cut from the bulk crystal, with 3 planes, of which the lowest is held. Its back is bare and relaxed. Here its cell has 48 Mg, 48 O, Si and 4 Cl in all, on 1.41 nm², which makes 0.71 of the added species per nm².", "definition": "A binding energy is the energy that takes one electron out of that atom's core shell, with the other electrons relaxed and the nuclei held, as in the main line of an X-ray photoelectron spectrum (XPS). It counts from the clean face's vacuum level, with the substrate's own lines held where they are on the clean face, as spectra are aligned in practice. A measured spectrum counts from the sample's Fermi level, and so lies several eV lower, so it's the distances between the lines here, the substrate's included, that compare with one. A shift is this line less the other, so that a positive one is a higher binding energy. Its initial-state part is the change in the depth of the shell's Kohn–Sham level without a hole, and its final-state part is the rest, which is negative where the hole is better screened. Satellites, multiplets and vibrations are left out.", "method": "Plane-wave PAW DFT in VASP 6.6.1, in r²SCAN, HSE06 and PBEsol, all on that one structure, with a cutoff of 450 eV, real-space projectors, Gaussian smearing of 0.05 eV, the Γ point, and the Coulomb kernel cut off across the vacuum. The PAW files are Mg_GW, O, Si_GW and Cl_GW. Each energy is the difference of two self-consistent total energies, with and without the hole (ΔSCF). The hole is spherical and has no spin, and the rest of the core is frozen. The runs have no spin. The electron leaves the slab. Our own classical correction turns the thin slab, with a hole in every cell, into a thick solid with one hole. It treats the hole as a charge in a layered dielectric (after Komsa and Pasquarello, Phys. Rev. Lett. 110, 095505, 2013), whose permittivity is the slab's own answer to a field in r²SCAN. With a hole the bands' fillings are held, with few or no empty bands, so VASP's warnings of too few bands and of their order are expected. The energy is minimised until a step gains under 3 meV, or for at most 16 steps (twice, if those still gain over 30), in PBEsol from the ground state's orbitals, and then in each other functional from the last one's. That aims at the state which grows out of the ground state, though where the hole pulls an empty level down, electrons can drift into it. Charges are Bader's, from critic2, and count the hole's own. They're only a rough guide to a shift, since a hole makes its atom's basin swell, and the border between two atoms of one element moves easily. So a species' gain of Bader electrons overstates what the hole draws from the slab, most of all where its atom is bonded to the surface. A bond here is a distance within about 0.4 Å of the sum of two covalent radii.", "scale": "The calculation gives only differences, so each functional is made to match one measured line of each element, which no shift depends on: Si 2p3/2 at 107.1 eV in SiH4 gas (our estimate from the 107.3 eV that Ozaki et al., 2016 give for Si 2p, which we take for the doublet's centre); Cl 2p3/2 at 207.39 eV in HCl gas (as given by Beach, 1985); Mg 2p3/2 at 49.5 eV from the Fermi level in magnesium (as given by the X-Ray Data Booklet), with HSE06 made to match r²SCAN on MgCp2 gas instead; O 1s at 539.9 eV in H2O gas (as given by Ozaki et al., 2016). ", "known_errors": "Our lab check was on OH, water and small molecules on oxides, half of them on TiO₂. r²SCAN missed 14 measured shifts between two lines of one element in one sample by 0.30 eV on average, or 11% of their mean size (HSE06 by 0.31 eV and PBEsol by 0.29 eV), and by 1.1 at most, and had the right sign in 14 of the 14 of 0.2 eV or more. It missed 4 distances between lines of unlike elements by 0.34 eV on average, or 0.16% (HSE06 by 0.26 eV and PBEsol by 0.53 eV), and by 0.5 at most. That met our own marks. It had no case like this one, with such a species on this sort of substrate, so these values' errors may be larger. The scale of Mg is set in a metallic crystal, and carries over to other materials less well. On such scales r²SCAN's binding energies of gases were off from measurements by -0.1 to +0.1 eV for Sn, -1.2 to -0.3 eV for Ti, -1.1 to -0.3 eV for Cr, +0.3 to +0.4 eV for Fe and +0.2 to +0.9 eV for Co (at most 0.3%), and no other element was tested. A distance between such a line and another element's has that error too, and shifts between like compounds should be surer. On the molecules by which we chose the PAW files, r²SCAN's shifts differed on average from those of all-electron PySCF, whose whole core relaxes, by 0.18 eV for Si (7%; 6 molecules; 0.11 eV in the final-state part alone), 0.09 eV for Cl (3%; 7 molecules; 0.03 eV in the final-state part alone), 0.29 eV for Mg (12%; 4 molecules; 0.07 eV in the final-state part alone) and 0.03 eV for O (2%; 8 molecules; 0.05 eV in the final-state part alone). In tests on a few insulators and semiconductors, a line moved by 0.03 eV on average and 0.16 at most with the holes twice as far apart, at the same coverage (21 holes, in PBEsol); by 0.03 eV on average and 0.10 at most with a thicker slab (9 holes, in PBEsol); by 0.01 eV on average and 0.08 at most with a finer k-mesh (15 holes, in PBEsol); by 0.03 eV on average and 0.13 at most with a cutoff of 600 eV and exact projectors (9 holes, in r²SCAN). Between our thin slabs of one compound, the distance of the substrate's own lines from each other varies by up to about 0.4 eV (0.7 in SrTiO₃). No shift of a surface species from a free molecule was checked against measurements, and such a one also has the error of the face's vacuum level. The lines are for this coverage, and include the field of the species in the other cells. In three PBEsol tests outside metals, a quarter of the coverage moved a line by 0.14 to 0.37 eV, or 14 to 27% of the species' change to the vacuum level. A line also depends on its structure: bonds 0.02 Å shorter moved one molecule's Hf 4f by 0.22 eV.", "substrate": {"about": "Its own lines are of a hole on one atom near the clean slab's middle, which is only 2 Å under its outermost atoms, moved by their initial-state shifts to the mean of that element's atoms there.", "binding_energy_eV": {"Mg 2p3/2": {"r²SCAN": 53.14, "HSE06": 53.14, "PBEsol": 53.01}, "O 1s": {"r²SCAN": 533.87, "HSE06": 533.69, "PBEsol": 534.04}}, "electronic_permittivity_in_the_slab's_middle_in_r²SCAN": 3.1, "change_of_the_vacuum_level_from_the_clean_face's_in_r²SCAN_eV": 0.88}, "lines": [{"line": "Si 2p3/2", "atom": "Si1", "which_is": "Si in SiCl4, bonded to 4 Cl, and to O of the surface", "atoms_like_it_with_itself": 1, "bond_lengths_ang": {"Cl": [2.18, 2.18, 2.18, 2.18], "surface O": [1.65]}, "height_over_the_clean_face's_outermost_heavy_atom_ang": 2.2, "binding_energy_eV": {"r²SCAN": 107.97, "HSE06": 108.05, "PBEsol": 107.73}, "shifts": [{"from": "free SiCl4's Si bonded to 4 Cl", "eV": {"r²SCAN": -2.23, "HSE06": -2.23, "PBEsol": -2.26}, "initial-state_part_in_r²SCAN_eV": -1.05, "final-state_part_in_r²SCAN_eV": -1.18}], "in_r²SCAN": {"bader_charge_without_and_with_the_hole_e": [2.91, 2.27], "species'_gain_of_bader_electrons_with_the_hole": 0.33, "correction_for_the_hole's_images_already_included_eV": 2.15}}, {"line": "Cl 2p3/2", "atom": "Cl2", "which_is": "Cl in SiCl4, bonded to Si, and to Mg of the surface", "atoms_like_it_with_itself": 4, "bond_lengths_ang": {"Si": [2.18], "surface Mg": [2.63]}, "height_over_the_clean_face's_outermost_heavy_atom_ang": 2.7, "binding_energy_eV": {"r²SCAN": 203.88, "HSE06": 203.83, "PBEsol": 203.89}, "shifts": [{"from": "free SiCl4's Cl bonded to Si", "eV": {"r²SCAN": -2.83, "HSE06": -2.89, "PBEsol": -2.81}, "initial-state_part_in_r²SCAN_eV": -1.64, "final-state_part_in_r²SCAN_eV": -1.19}], "in_r²SCAN": {"bader_charge_without_and_with_the_hole_e": [-0.77, -0.02], "species'_gain_of_bader_electrons_with_the_hole": 0.14, "correction_for_the_hole's_images_already_included_eV": 2.22}}, {"line": "Mg 2p3/2", "atom": "Mg3", "which_is": "surface Mg bonded to 5 O, and to Cl of the species", "atoms_like_it_with_itself": 4, "bond_lengths_ang": {"O": [2.01, 2.1, 2.1, 2.14, 2.29], "species Cl": [2.63]}, "height_over_the_clean_face's_outermost_heavy_atom_ang": 0.1, "binding_energy_eV": {"r²SCAN": 54.02, "HSE06": 54.06, "PBEsol": 53.85}, "shifts": [{"from": "the substrate's own line", "eV": {"r²SCAN": 0.88, "HSE06": 0.91, "PBEsol": 0.85}, "initial-state_part_in_r²SCAN_eV": 0.71, "final-state_part_in_r²SCAN_eV": 0.17}], "in_r²SCAN": {"bader_charge_without_and_with_the_hole_e": [1.68, 2.27], "correction_for_the_hole's_images_already_included_eV": 1.96}}, {"line": "O 1s", "atom": "O4", "which_is": "surface O bonded to 4 Mg, and to Si of the species", "atoms_like_it_with_itself": 1, "bond_lengths_ang": {"Mg": [2.29, 2.29, 2.29, 2.29], "species Si": [1.65]}, "height_over_the_clean_face's_outermost_heavy_atom_ang": 0.5, "binding_energy_eV": {"r²SCAN": 536.07, "HSE06": 535.93, "PBEsol": 536.1}, "shifts": [{"from": "the substrate's own line", "eV": {"r²SCAN": 2.2, "HSE06": 2.24, "PBEsol": 2.06}, "initial-state_part_in_r²SCAN_eV": 2.21, "final-state_part_in_r²SCAN_eV": -0.01}], "in_r²SCAN": {"bader_charge_without_and_with_the_hole_e": [-1.67, -0.97], "correction_for_the_hole's_images_already_included_eV": 2.07}}, {"line": "Mg 2p3/2", "atom": "Mg5", "which_is": "surface Mg bonded to 5 O", "atoms_like_it_with_itself": 1, "bond_lengths_ang": {"O": [2.03, 2.06, 2.06, 2.06, 2.07]}, "height_over_the_clean_face's_outermost_heavy_atom_ang": -2.2, "binding_energy_eV": {"r²SCAN": 53.63, "HSE06": 53.65, "PBEsol": 53.48}, "shifts": [{"from": "the substrate's own line", "eV": {"r²SCAN": 0.49, "HSE06": 0.5, "PBEsol": 0.47}, "initial-state_part_in_r²SCAN_eV": 0.5, "final-state_part_in_r²SCAN_eV": -0.01}], "in_r²SCAN": {"bader_charge_without_and_with_the_hole_e": [1.66, 2.26], "correction_for_the_hole's_images_already_included_eV": 1.81}}], "agreement_of_the_functionals": {"shifts_whose_sign_they_agree_on": 5, "shifts_whose_sign_they_disagree_on": 0, "their_mean_span": "0.08 eV, or 4% of the shifts' mean size"}, "clean_face's_top_atoms'_binding_energies_in_r²SCAN_eV": ["O bonded to 5 Mg, 0.0 Å deep: 533.71", "Mg bonded to 5 O, 0.0 Å deep: 53.87"], "structure": {"about": "In Å, with z along the outward normal. The atoms with lines are numbered, and the rest of the species and the slab's nearest atoms follow.", "cell_ang": [[11.866, 0.0, 0.0], [0.0, 11.866, 0.0], [0.0, 0.0, 17.0]], "atoms": ["Si1 0.00 0.00 0.00", "Cl2 -1.50 -1.50 0.48", "Mg3 1.58 -1.58 -2.14", "O4 0.00 0.00 -1.65", "Mg5 0.00 0.00 -4.41", "Cl -1.50 1.50 0.49", "Cl 1.50 -1.50 0.49", "Cl 1.51 1.50 0.48", "O 3.00 -3.00 -2.23", "O 0.00 0.00 -6.44", "O -1.46 1.46 -4.28", "O 1.46 -1.46 -4.28", "O 1.46 1.46 -4.28", "O -1.46 -1.46 -4.28", "O 0.00 -2.96 -2.23", "O 2.96 0.00 -2.23", "Mg -1.58 -1.58 -2.14", "Mg -1.58 1.58 -2.14", "Mg 1.58 1.58 -2.14", "Mg -1.48 -1.48 -6.40", "Mg -1.48 1.48 -6.40", "Mg 1.48 -1.48 -6.40", "Mg 1.48 1.48 -6.40", "Mg 1.48 -4.46 -2.24", "Mg 4.46 -1.48 -2.24", "Mg 2.97 -2.97 -4.32", "Mg 0.00 2.96 -4.30", "Mg -2.96 0.00 -4.30", "Mg 0.00 -2.96 -4.30", "Mg 2.96 0.00 -4.30", "O 0.00 2.96 -2.23", "O -2.96 0.00 -2.23"]}, "run_times": ["the ground state of a slab in VASP, in PBEsol and then r²SCAN and then HSE06, with its answer to a field (101 atoms): 756 s on 16 vCPUs (AMD EPYC).", "a core hole of a slab in VASP, in PBEsol and then r²SCAN and then HSE06, 5 runs (101 atoms): 234 to 634 s each on 16 vCPUs (AMD EPYC)."]}